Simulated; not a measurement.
{"formula": "MoRu7", "space_group": "P-6m2", "property": "lattice thermal conductivity", "of": {"temperature_K": 300}, "method": {"name": "the phonons' Boltzmann equation with three-phonon, four-phonon and isotope scattering but none by electrons, and wave-like tunnelling between branches, on forces from r²SCAN", "program": "The DFT code, phono3py 4.13 and FourPhonon 1.3, with our own scripts for the force constants", "known_error": "In our test on six metals, against the lattice's part in published calculations that have the electrons' scattering, three came within 15% and three were about 2 to 4 times too high, and four carbides and nitrides that we checked for their high values were 4 to 9 times too high."}, "notes": ["The conductivity is the ordered model's. Scattering by disorder is left out, so the disordered alloy's may be several times lower, above all where it mixes unlike masses.", "The conductivity is a mean over directions, for the perfect lattice as it is at 0 K, whether or not that survives to this temperature.", "The force constants were fitted to the forces in 108 randomly displaced supercells, without the long-range forces of Born charges, which need a gap.", "In r²SCAN the crystal has no gap, or one of under 0.1 eV. Heat that electrons carry, which is most of a good metal's, is left out, and so is their scattering of phonons. In our test, InAs, InSb and black phosphorus, whose calculated gaps are under 0.1 eV, came within 13% of their measured conductivities. Cu, TiC and θ-TaN came within 15% of the lattice's part in published calculations that have that scattering, but W was 4 times as high. Al was about 2 to 3.5 times as high as published even without it. TiN, HfN, TaC and NbC, which were checked for their high values, were 4 to 9 times as high as published lattice parts.", "The strongest bonds set the cubic forces' share, which says little of a loosely held atom.", "The carriers' medians are weighted by the heat that each mode carries, and that of the free path needn't be the product of the other two. These medians follow whichever modes still carry the heat, so more scattering can raise them.", "Branches are counted from the lowest at each wavevector.", "The phonons' mesh has 1,573 wavevectors, and a listed mode's share of the heat is that of all its equivalent wavevectors together. The modes nearest Γ also stand for the longer waves that the mesh misses, so their shares, and those of the lowest frequencies, depend on the mesh.", "Tunnelling between branches is in the conductivity, and is left out of the shares of the heat and of the medians. Tunnelling isn't calculated again for any figure in grains, with one isotope or without four-phonon scattering.", "The grains' walls are taken to scatter every phonon.", "The heat capacity and the diffusivity too are the vibrations' alone.", "The supercells' electrons are smeared by 0.2 eV, which weakens any anomaly that comes from the Fermi surface.", "Wavevectors q are in the reciprocal axes of the conventional cell."], "caution": "Some of these results are doubtful; see the notes after them.", "structure": {"cell": {"a": 5.436, "c": 4.293}, "sites": [["Mo", "1a", 0, 0, 0], ["Ru", "1d", "1/3", "2/3", 0.5], ["Ru", "3j", 0.497, 0.503, 0], ["Ru", "3k", 0.8311, 0.1689, 0.5]], "relaxed_in": "r²SCAN", "starting_structure": "an ordered model of a disordered alloy, made by putting other elements into a structure from the Materials Project or the Crystallography Open Database and relaxing it with the learned potential PET-OMat"}, "values": {"conductivity_W_per_m_K": 28, "conductivity_by_axis_W_per_m_K": {"a": 25, "b": 25, "c": 34}, "isotopically_pure_conductivity_W_per_m_K": 43, "conductivity_in_100_nm_grains_W_per_m_K": 19, "lattice_thermal_diffusivity_mm2_per_s": 9.9, "isochoric_heat_capacity_MJ_per_m3_K": 2.81, "heat_carriers": {"median_free_path_nm": 37, "median_speed_km_per_s": 2.7, "median_lifetime_ps": 15, "percent_of_heat_capacity_that_carries_half_the_heat": 6.3}, "frequency_below_which_heat_is_carried_cm-1": {"50%": 144, "90%": 204}, "percent_of_heat_by_frequency_cm-1": {"0 to 50": 8, "50 to 75": 5, "75 to 100": 6, "100 to 125": 15, "125 to 150": 19, "150 to 175": 19, "175 to 200": 15, "200 to 225": 10, "over 225": 3}, "percent_of_heat_by_branch": {"1": 13, "2": 15, "3": 20, "4": 4, "5": 4, "6": 4, "7 to 24": 40}, "modes_that_carry_the_most_heat": [{"branch": 3, "at": "q = (2/11, 1/11, 1/13)", "equivalent_wavevectors": 24, "frequency_cm-1": 117, "speed_km_per_s": 5.8, "lifetime_ps": 26, "percent_of_heat": 2.1}, {"branch": 3, "at": "q = (1/11, 0, 0)", "equivalent_wavevectors": 6, "frequency_cm-1": 44, "speed_km_per_s": 6.7, "lifetime_ps": 48, "percent_of_heat": 2.1}, {"branch": 3, "at": "q = (1/11, 0, 1/13)", "equivalent_wavevectors": 12, "frequency_cm-1": 60, "speed_km_per_s": 6.7, "lifetime_ps": 24, "percent_of_heat": 1.8}, {"branch": 3, "at": "q = (2/11, 1/11, 2/13)", "equivalent_wavevectors": 24, "frequency_cm-1": 134, "speed_km_per_s": 5.3, "lifetime_ps": 26, "percent_of_heat": 1.8}, {"branch": 3, "at": "q = (3/11, 0, 1/13)", "equivalent_wavevectors": 12, "frequency_cm-1": 130, "speed_km_per_s": 5.6, "lifetime_ps": 36, "percent_of_heat": 1.3}, {"branch": 3, "at": "q = (1/11, 0, 3/13)", "equivalent_wavevectors": 12, "frequency_cm-1": 129, "speed_km_per_s": 6.0, "lifetime_ps": 26, "percent_of_heat": 1.1}, {"branch": 2, "at": "q = (1/11, 0, 1/13)", "equivalent_wavevectors": 12, "frequency_cm-1": 35, "speed_km_per_s": 4.0, "lifetime_ps": 39, "percent_of_heat": 1.0}, {"branch": 3, "at": "q = (2/11, 0, 2/13)", "equivalent_wavevectors": 12, "frequency_cm-1": 116, "speed_km_per_s": 6.0, "lifetime_ps": 19, "percent_of_heat": 0.8}], "heat_capacity_weighted_anharmonic_linewidth_percent_of_frequency": 0.2, "cubic_forces_at_classical_thermal_displacements_percent_of_harmonic": 12, "four_phonon_percent_of_heat_carrying_phonons_scattering": 13, "tunnelling_percent_of_conductivity": 1}, "ground_state": {"method": "r²SCAN", "program": "dft", "energy_above_hull_meV_per_atom": 0, "magnetic_order": "none"}, "notes_on_the_results": {"notes": ["Its phonons live so long that scattering by electrons, which is left out, may well dominate. So the conductivity may be several times too high, and fall too fast with temperature.", "The conductivity would be 17% higher without four-phonon scattering, and 3% lower in the relaxation-time approximation.", "Our own correction for the longest sound waves, which phono3py's mesh samples poorly, gives 4% of the conductivity.", "A separate calculation of its harmonic spectrum, by frozen waves, found no imaginary mode at its own wavevectors."]}, "run_times": {"this_property": ["Drawing of randomly displaced supercells: 1 s on 4 vCPUs (AMD EPYC).", "r²SCAN single point, 112 runs: from 13 s (24 atoms, 60 k-points) to 72 s (40 atoms, 80 k-points) on 16 vCPUs, summing to 52 min.", "phono3py and FourPhonon, phonon Boltzmann transport with three-phonon scattering and randomly sampled four-phonon processes, after a fit of force constants to given forces (8 atoms, 1,573 three-phonon q-points): 4.3 min on 16 vCPUs (AMD EPYC).", "Together these used 15 vCPU-hours."]}}